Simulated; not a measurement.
{"material": "ScNiGa₂ on GaAs(110)", "family": "metallic compounds on III–V and II–VI semiconductors", "design": {"semiconductor": "GaAs", "face": "(110)", "contact": "ScNiGa2"}, "name": "ScNiGa₂ on GaAs(110)", "semiconductor": "GaAs", "semiconductor_face": "(110)", "contact": "ScNiGa2", "contact_structure": "relaxed from COD 1522446", "contact_space_group": "Cmcm", "spin": "none, so any magnetic order is left out", "terminating_element": null, "segregated_element": null, "method": "Periodic cells of alternating semiconductor and contact, each with two interfaces and its own orientation of the contact, which takes the strain. The learned potential PET-MAD chose each cell's endings and arrangement. Our DFT code then relaxed all but the semiconductor's middle in r²SCAN (PAW, 480 eV). A barrier joins r²SCAN's Fermi level to the bulk's HSE06 band edges through the electrostatic potential in that middle, with spin–orbit coupling in the valence edge. It and the interface energy are means of the cell's two interfaces. The interface energy is against the bulk semiconductor and the strained contact, whose strain energy is the learned potential's, at the chemical potentials given, which are in the middle of any range that is left free, and against the pure element for any added atoms. That with no reservoir has each cell at the potentials that favour it least, of those that the two crystals allow. A relaxation has settled once its forces are under 0.12 eV/Å and the next step promises under 0.03 eV, or once they are under 0.35 eV/Å and two steps have gained under 0.03 eV.", "check_against_measurements": {"summary": "This method failed its comparison with measurements on such contacts. Against 47 published barriers of cleanly laid contacts on III–V crystals, nearly all pure metals and two on an antimony-covered face, it was 0.30 eV off (root mean square), and 0.19 eV too low on average. The difference between two contacts on one crystal was 0.22 eV off, which is worse than the 0.17 eV of predicting none, though the difference between two semiconductors under one metal did beat that. These compounds, the ordered alloys and interface energies are unchecked. So these values are this method's, and aren't known to be a real contact's.", "properties": {}}, "notes": ["arsenic's chemical potential is against its layers as r²SCAN relaxed them, which lie much further apart than in grey arsenic", "every interface is clean and at 0 K; the search lets the outer 3 to 4 Å of each crystal mix, which for a reactive metal can take up most or all of the contact, as that may be only 11 Å thick", "the search is short and can miss the lowest arrangement, and the barriers have no image lowering or band bending", "the k-mesh is shifted to leave out the zone's centre, so states at a band's very edge aren't sampled; a negative barrier means that the Fermi level lies in the band, and its size is rough", "VASP supplied the band edges' small steps from the k-mesh to the true extrema, and the spin–orbit shift"], "caution": "Some of these results are doubtful; see the notes after them.", "electron_barrier_eV": 0.43, "hole_barrier_eV": 0.8, "hse06_band_gap_eV": 1.23, "interface_energy_J_per_m2": 0.24, "interface_energy_with_no_reservoir_J_per_m2": 1.74, "values_are": "means over the cells", "cells_without_a_result": 0, "barrier_standard_error_eV": 0.14, "barrier_standard_error_is": "from the 0.14 eV by which such a contact's cells usually scatter", "chemical_potentials_against_the_elements_eV": {"Ga": -0.45, "As": -0.45, "Sc": -0.94, "Ni": -0.94}, "cells": [{"contact_face": "(021)", "contact_strains_percent": [0.5, -5.8], "area_angstrom2": 90.9, "formula": "As56Ga87Ni18Sc26", "electron_barrier_eV": 0.43, "hole_barrier_eV": 0.8, "interface_energy_J_per_m2": 0.24, "k_mesh": [4, 4, 1], "largest_force_eV_per_angstrom": 0.083, "relaxation_settled": true, "thickest_mixed_layer_angstrom": 1.6, "contact_atoms": 80, "contact_atoms_over_3.6_angstrom_from_the_semiconductors": 49, "structure_from_the_learned_potential": {"lattice_angstrom": [[8.019, 5.671, 0.0], [-8.019, 5.671, 0.0], [0.94, -2.128, 40.341]], "species": ["Ga", "Ga", "Ga", "Ni", "Ni", "Ni", "Ga", "Ga", "Ga", "Ga", "Ga", "Ga", "Ni", "Ga", "Ni", "Ga", "Ga", "Ni", "Sc", "Sc", "Sc", "Sc", "Sc", "Sc", "Ga", "As", "As", "As", "As", "As", "Ga", "Sc", "As", "As", "As", "Ga", "Ga", "As", "Ga", "Ga", "Ga", "Ga", "Ga", "Ga", "As", "As", "As", "As", "Ga", "As", "Ga", "As", "Ga", "As", "Ga", "As", "Ga", "As", "Ga", "As", "Ga", "As", "Ga", "As", "Ga", "As", "Ga", "As", "Ga", "As", "Ga", "As", "Ga", "As", "Ga", "As", "Ga", "As", "Ga", "As", "Ga", "As", "Ga", "As", "Ga", "As", "Ga", "As", "Ga", "As", "Ga", "As", "Ga", "As", "Ga", "As", "Ga", "As", "Ga", "As", "Ga", "As", "Ga", "As", "As", "As", "As", "As", "Ga", "Ga", "Ga", "Ga", "Ga", "Ga", "Ga", "As", "As", "Ga", "As", "As", "As", "Ga", "Ga", "As", "Ga", "As", "As", "Sc", "Ga", "Ga", "As", "As", "As", "Sc", "Sc", "Sc", "Sc", "Sc", "Sc", "Ga", "Ni", "Ga", "Ga", "Ga", "Ni", "Ni", "Ga", "Ga", "Ga", "Ga", "Ga", "Ni", "Ni", "Ni", "Ga", "Ga", "Ga", "Sc", "Sc", "Sc", "Sc", "Sc", "Sc", "Ga", "Ga", "Ga", "Ni", "Ni", "Ni", "Ga", "Ga", "Ga", "Ga", "Ga", "Ga", "Ni", "Ni", "Ni", "Ga", "Ga", "Ga", "Sc", "Sc", "Sc", "Sc", "Sc", "Sc"], "cartesian_positions_angstrom": [[-1.233, 2.334, -16.5], [-1.241, 9.868, -16.451], [-1.247, 6.172, -16.431], [0.164, 4.268, -16.279], [0.184, 0.397, -16.272], [0.226, 8.032, -16.245], [2.598, 4.269, -16.24], [-5.408, 6.049, -16.16], [2.628, 8.054, -16.137], [0.844, 2.328, -15.028], [0.996, 6.134, -14.998], [1.013, 9.902, -14.932], [-4.832, 8.029, -14.956], [4.793, 7.995, -14.848], [3.376, 6.095, -14.831], [4.776, 4.143, -14.774], [-3.27, 6.238, -14.683], [-4.621, 4.255, -14.623], [6.646, 6.081, -14.022], [-1.448, 4.279, -13.996], [-1.179, 8.01, -13.894], [1.986, 4.173, -13.15], [-6.052, 6.189, -12.936], [2.136, 8.004, -12.85], [-3.758, 8.031, -12.83], [-0.01, 2.379, -12.701], [0.096, 6.022, -12.602], [4.115, 5.86, -12.572], [-3.92, 4.365, -12.277], [0.051, 9.972, -12.28], [-2.616, 2.336, -12.025], [-2.372, 9.746, -11.156], [-5.969, 7.118, -10.218], [-2.064, 7.244, -10.111], [1.999, 7.404, -10.083], [-3.988, 5.703, -10.032], [0.111, 11.283, -10.022], [6.026, 7.018, -9.887], [0.028, 5.991, -9.978], [3.813, 5.873, -9.83], [1.967, 2.773, -8.094], [-2.009, 8.458, -7.999], [-1.971, 2.882, -7.963], [2.028, 8.556, -7.966], [0.02, 4.3, -8.126], [-3.976, 4.266, -8.037], [3.972, 4.201, -8.04], [-0.014, 9.907, -7.997], [-4.01, 5.671, -6.015], [2.005, 7.088, -6.015], [0.0, 0.0, -6.015], [-2.005, 7.088, -6.015], [0.0, 5.671, -6.015], [-2.005, 1.418, -6.015], [4.01, 5.671, -6.015], [2.005, 1.418, -6.015], [-2.005, 8.506, -4.01], [-4.01, 4.253, -4.01], [2.005, 2.835, -4.01], [0.0, 9.924, -4.01], [2.005, 8.506, -4.01], [0.0, 4.253, -4.01], [-2.005, 2.835, -4.01], [4.01, 4.253, -4.01], [-8.019, 5.671, -2.005], [-2.005, 7.088, -2.005], [4.01, 5.671, -2.005], [2.005, 1.418, -2.005], [-4.01, 5.671, -2.005], [2.005, 7.088, -2.005], [0.0, 5.671, -2.005], [6.015, 7.088, -2.005], [2.005, 2.835, 0.0], [0.0, 9.924, 0.0], [-2.005, 2.835, 0.0], [4.01, 4.253, 0.0], [-2.005, 8.506, 0.0], [-4.01, 4.253, 0.0], [2.005, 8.506, 0.0], [0.0, 4.253, 0.0], [4.01, 5.671, 2.005], [-6.015, 7.088, 2.005], [0.0, 5.671, 2.005], [-2.005, 1.418, 2.005], [0.0, 0.0, 2.005], [-2.005, 7.088, 2.005], [-4.01, 5.671, 2.005], [2.005, 7.088, 2.005], [-2.005, 2.835, 4.01], [4.01, 4.253, 4.01], [2.005, 8.506, 4.01], [0.0, 4.253, 4.01], [2.005, 2.835, 4.01], [0.0, 9.924, 4.01], [-2.005, 8.506, 4.01], [-4.01, 4.253, 4.01], [0.0, 5.671, 6.015], [-2.005, 1.418, 6.015], [-4.01, 5.671, 6.015], [2.005, 7.088, 6.015], [4.01, 5.671, 6.015], [-6.015, 7.088, 6.015], [0.0, 0.0, 6.015], [-2.005, 7.088, 6.015], [-4.028, 4.171, 7.948], [-0.011, 9.93, 8.003], [4.005, 4.268, 8.073], [0.028, 4.269, 8.071], [-1.963, 2.873, 7.962], [1.943, 8.476, 8.003], [-2.026, 8.502, 8.037], [2.04, 2.802, 8.074], [0.037, 11.469, 9.901], [-4.086, 5.526, 9.916], [4.016, 5.797, 10.011], [6.042, 7.164, 9.932], [1.943, 7.082, 10.024], [-0.021, 5.592, 10.166], [-2.09, 7.033, 10.073], [-5.958, 7.152, 10.17], [-0.063, 10.103, 11.879], [1.982, 8.712, 11.827], [-2.049, 8.787, 11.867], [-3.897, 4.228, 12.143], [-1.95, 2.635, 12.086], [4.17, 4.843, 12.281], [-0.036, 4.29, 12.319], [-4.362, 6.958, 12.39], [2.228, 3.702, 13.387], [5.772, 6.31, 13.738], [1.749, 7.55, 13.998], [-2.304, 7.541, 14.032], [-6.227, 5.942, 14.04], [-0.084, 2.233, 14.412], [-0.183, 9.649, 14.481], [-0.283, 5.826, 14.536], [-4.794, 3.963, 15.122], [3.295, 5.896, 15.388], [-4.723, 7.739, 15.509], [5.195, 7.85, 15.96], [6.548, 5.874, 16.002], [5.128, 4.015, 16.102], [-2.866, 5.746, 16.143], [1.073, 4.01, 16.22], [-1.33, 3.989, 16.25], [-1.508, 7.77, 16.249], [-7.095, 5.917, 16.371], [0.894, 7.782, 16.388], [-0.754, 9.707, 17.534], [-0.733, 2.054, 17.524], [-0.737, 5.889, 17.61], [1.69, 9.672, 17.592], [1.694, 5.891, 17.61], [1.696, 2.117, 17.658], [3.148, 7.784, 17.749], [-4.881, 5.87, 17.839], [3.126, 4.01, 17.852], [-2.917, 3.954, 18.509], [5.097, 5.912, 18.484], [-2.944, 7.773, 18.528], [0.49, 7.792, 19.322], [0.471, 3.978, 19.293], [-7.519, 5.885, 19.331], [2.44, 9.666, 19.947], [2.422, 5.883, 19.956], [2.432, 2.11, 19.99], [-4.128, 5.876, 20.19], [3.878, 7.768, 20.122], [3.893, 4.014, 20.171], [-1.715, 5.877, 20.19], [-1.723, 2.091, 20.214], [-1.721, 9.684, 20.189], [-3.478, 3.957, 21.508], [4.558, 5.911, 21.514], [-3.486, 7.79, 21.507], [-1.063, 3.99, 21.554], [6.964, 5.888, 21.546], [-1.072, 7.779, 21.536], [0.38, 5.887, 21.743], [0.406, 2.108, 21.728], [0.394, 9.664, 21.726], [2.331, 7.765, 22.341], [2.336, 4.028, 22.368], [-5.666, 5.864, 22.411], [-2.302, 5.877, 23.16], [-2.252, 2.132, 23.265], [-2.248, 9.651, 23.2]]}, "structure_relaxed_in_r2scan": {"lattice_angstrom": [[8.019, 5.671, 0.0], [-8.019, 5.671, 0.0], [0.925, -2.124, 40.358]], "species": ["Ga", "Ga", "Ga", "Ni", "Ni", "Ni", "Ga", "Ga", "Ga", "Ga", "Ga", "Ga", "Ni", "Ga", "Ni", "Ga", "Ga", "Ni", "Sc", "Sc", "Sc", "Sc", "Sc", "Sc", "Ga", "As", "As", "As", "As", "As", "Ga", "Sc", "As", "As", "As", "Ga", "Ga", "As", "Ga", "Ga", "Ga", "Ga", "Ga", "Ga", "As", "As", "As", "As", "Ga", "As", "Ga", "As", "Ga", "As", "Ga", "As", "Ga", "As", "Ga", "As", "Ga", "As", "Ga", "As", "Ga", "As", "Ga", "As", "Ga", "As", "Ga", "As", "Ga", "As", "Ga", "As", "Ga", "As", "Ga", "As", "Ga", "As", "Ga", "As", "Ga", "As", "Ga", "As", "Ga", "As", "Ga", "As", "Ga", "As", "Ga", "As", "Ga", "As", "Ga", "As", "Ga", "As", "Ga", "As", "As", "As", "As", "As", "Ga", "Ga", "Ga", "Ga", "Ga", "Ga", "Ga", "As", "As", "Ga", "As", "As", "As", "Ga", "Ga", "As", "Ga", "As", "As", "Sc", "Ga", "Ga", "As", "As", "As", "Sc", "Sc", "Sc", "Sc", "Sc", "Sc", "Ga", "Ni", "Ga", "Ga", "Ga", "Ni", "Ni", "Ga", "Ga", "Ga", "Ga", "Ga", "Ni", "Ni", "Ni", "Ga", "Ga", "Ga", "Sc", "Sc", "Sc", "Sc", "Sc", "Sc", "Ga", "Ga", "Ga", "Ni", "Ni", "Ni", "Ga", "Ga", "Ga", "Ga", "Ga", "Ga", "Ni", "Ni", "Ni", "Ga", "Ga", "Ga", "Sc", "Sc", "Sc", "Sc", "Sc", "Sc"], "cartesian_positions_angstrom": [[-1.243, 2.328, -16.51], [-1.239, 9.865, -16.441], [-1.246, 6.163, -16.434], [0.158, 4.263, -16.314], [0.184, 0.392, -16.296], [0.239, 8.027, -16.247], [2.591, 4.265, -16.266], [-5.403, 6.032, -16.203], [2.639, 8.054, -16.13], [0.826, 2.33, -15.048], [1.018, 6.115, -15.031], [1.038, 9.907, -14.952], [-4.864, 8.014, -14.998], [4.802, 7.996, -14.839], [3.398, 6.081, -14.828], [4.763, 4.109, -14.753], [-3.277, 6.238, -14.703], [-4.6, 4.253, -14.572], [6.647, 6.081, -14.024], [-1.446, 4.274, -13.967], [-1.16, 7.988, -13.933], [2.018, 4.137, -13.153], [-6.054, 6.21, -12.909], [2.136, 7.991, -12.828], [-3.746, 8.003, -12.897], [0.008, 2.381, -12.699], [0.137, 6.01, -12.583], [4.1, 5.919, -12.589], [-3.94, 4.322, -12.26], [0.06, 9.964, -12.264], [-2.575, 2.328, -12.05], [-2.439, 9.697, -11.272], [-5.991, 7.113, -10.185], [-2.075, 7.261, -10.065], [2.0, 7.404, -10.052], [-3.995, 5.726, -10.042], [0.08, 11.298, -10.015], [5.996, 7.012, -9.877], [0.02, 6.019, -9.982], [3.807, 5.859, -9.827], [1.959, 2.78, -8.085], [-2.019, 8.481, -7.984], [-1.978, 2.881, -7.97], [2.025, 8.568, -7.96], [0.01, 4.31, -8.128], [-3.979, 4.277, -8.037], [3.963, 4.204, -8.013], [-0.017, 9.914, -7.985], [-4.01, 5.671, -6.015], [2.005, 7.088, -6.015], [0.0, 0.0, -6.015], [-2.005, 7.088, -6.015], [0.0, 5.671, -6.015], [-2.005, 1.418, -6.015], [4.01, 5.671, -6.015], [2.005, 1.418, -6.015], [-2.005, 8.506, -4.01], [-4.01, 4.253, -4.01], [2.005, 2.835, -4.01], [0.0, 9.924, -4.01], [2.005, 8.506, -4.01], [0.0, 4.253, -4.01], [-2.005, 2.835, -4.01], [4.01, 4.253, -4.01], [-8.019, 5.671, -2.005], [-2.005, 7.088, -2.005], [4.01, 5.671, -2.005], [2.005, 1.418, -2.005], [-4.01, 5.671, -2.005], [2.005, 7.088, -2.005], [0.0, 5.671, -2.005], [6.015, 7.088, -2.005], [2.005, 2.835, 0.0], [0.0, 9.924, 0.0], [-2.005, 2.835, 0.0], [4.01, 4.253, 0.0], [-2.005, 8.506, 0.0], [-4.01, 4.253, 0.0], [2.005, 8.506, 0.0], [0.0, 4.253, 0.0], [4.01, 5.671, 2.005], [-6.015, 7.088, 2.005], [0.0, 5.671, 2.005], [-2.005, 1.418, 2.005], [0.0, 0.0, 2.005], [-2.005, 7.088, 2.005], [-4.01, 5.671, 2.005], [2.005, 7.088, 2.005], [-2.005, 2.835, 4.01], [4.01, 4.253, 4.01], [2.005, 8.506, 4.01], [0.0, 4.253, 4.01], [2.005, 2.835, 4.01], [0.0, 9.924, 4.01], [-2.005, 8.506, 4.01], [-4.01, 4.253, 4.01], [0.0, 5.671, 6.015], [-2.005, 1.418, 6.015], [-4.01, 5.671, 6.015], [2.005, 7.088, 6.015], [4.01, 5.671, 6.015], [-6.015, 7.088, 6.015], [0.0, 0.0, 6.015], [-2.005, 7.088, 6.015], [-4.031, 4.178, 7.937], [-0.02, 9.93, 7.998], [4.01, 4.278, 8.065], [0.029, 4.27, 8.059], [-1.969, 2.875, 7.966], [1.943, 8.483, 8.005], [-2.026, 8.499, 8.044], [2.042, 2.808, 8.073], [0.033, 11.485, 9.89], [-4.073, 5.536, 9.903], [4.017, 5.793, 10.028], [6.036, 7.174, 9.937], [1.938, 7.078, 10.008], [-0.028, 5.588, 10.17], [-2.085, 7.038, 10.059], [-5.959, 7.153, 10.142], [-0.072, 10.086, 11.84], [1.967, 8.71, 11.813], [-2.052, 8.778, 11.858], [-3.928, 4.246, 12.08], [-1.964, 2.669, 12.102], [4.168, 4.837, 12.3], [-0.028, 4.307, 12.316], [-4.418, 6.998, 12.412], [2.244, 3.74, 13.481], [5.752, 6.326, 13.747], [1.782, 7.593, 14.006], [-2.291, 7.498, 14.02], [-6.208, 5.911, 14.027], [-0.065, 2.229, 14.402], [-0.148, 9.632, 14.461], [-0.234, 5.831, 14.527], [-4.741, 3.966, 15.11], [3.291, 5.894, 15.392], [-4.721, 7.731, 15.507], [5.202, 7.842, 15.989], [6.555, 5.863, 15.962], [5.132, 4.007, 16.063], [-2.834, 5.75, 16.169], [1.064, 4.008, 16.232], [-1.325, 3.989, 16.229], [-1.514, 7.771, 16.236], [-7.101, 5.912, 16.372], [0.886, 7.79, 16.416], [-0.743, 9.712, 17.53], [-0.729, 2.05, 17.53], [-0.716, 5.886, 17.621], [1.696, 9.679, 17.622], [1.702, 5.886, 17.624], [1.697, 2.118, 17.66], [3.154, 7.784, 17.721], [-4.889, 5.873, 17.853], [3.132, 4.006, 17.84], [-2.914, 3.946, 18.477], [5.095, 5.911, 18.454], [-2.939, 7.766, 18.51], [0.492, 7.794, 19.345], [0.466, 3.969, 19.318], [-7.518, 5.888, 19.355], [2.44, 9.665, 19.954], [2.421, 5.878, 19.96], [2.437, 2.112, 19.992], [-4.122, 5.876, 20.186], [3.874, 7.76, 20.076], [3.895, 4.018, 20.153], [-1.715, 5.875, 20.19], [-1.732, 2.087, 20.206], [-1.721, 9.682, 20.188], [-3.477, 3.936, 21.506], [4.568, 5.918, 21.516], [-3.48, 7.797, 21.512], [-1.068, 3.985, 21.574], [6.966, 5.887, 21.557], [-1.068, 7.778, 21.57], [0.371, 5.883, 21.758], [0.402, 2.104, 21.727], [0.391, 9.665, 21.727], [2.327, 7.752, 22.324], [2.338, 4.035, 22.361], [-5.666, 5.86, 22.411], [-2.307, 5.874, 23.18], [-2.252, 2.127, 23.29], [-2.259, 9.649, 23.239]]}}], "notes_on_the_results": {"notes": ["in its cell the two crystals have mixed, so the interface isn't abrupt: the barrier there is that of the mixed layer found, and not of the contact's own crystal and face, and the interface energy includes the heat of that reaction, as far as this thin cell and short search let it go", "the search could add or remove atoms at the chemical potentials given, as if from a reservoir, and the interface energy includes what that gained; had the two crystals been their only source, with pure elements left over, the same cells would give 1.74 J/m², or less if those elements reacted in turn", "the calculated gap is 0.2 to 0.4 eV narrower than the measured one"]}, "run_times": ["structure search with the learned potential PET-MAD (187 atoms): 1,156 s on 16 vCPUs (AMD EPYC).", "r²SCAN relaxation in our DFT code (187 atoms): 211 s on 60 vCPUs (AMD EPYC).", "r²SCAN single point in our DFT code (187 atoms): 1,140 s on 60 vCPUs (AMD EPYC)."]}